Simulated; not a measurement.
{"formula": "C16H12Ag2N8", "space_group": "P-1", "property": "spin–orbit splittings at the band edges", "method": {"name": "r²SCAN with spin–orbit coupling", "program": "dft", "known_error": "In our tests on 11 semiconductors with no atom heavier than tellurium, r²SCAN's split-off energies were typically 5% under the measured ones (in Carrier and Wei, arXiv:cond-mat/0403409), while its gaps are usually too narrow, and its spin splittings have had only one test against measurement (Sakano et al., arXiv:1205.3005)."}, "notes": ["The bands, and so the gap, were made self-consistent with spin–orbit coupling, with no atom moved.", "The crystal has an inversion, which with time reversal keeps every level twofold, so no band's spins are split.", "Coordinates of k are in the reciprocal axes of the conventional cell.", "The remaining notes are on the crystal's structure and ground state.", "The gap in r²SCAN+rVV10 is typically 20 to 30% too narrow, by our tests."], "values": {"r²SCAN_gap_without_the_coupling_eV": 2.72, "r²SCAN_gap_with_the_coupling_eV": 2.72, "valence_top_at": "zone-boundary point k = (0.5, 0.5, 0)", "conduction_bottom_at": "zone-boundary point k = (0.5, 0.5, 0)", "valence_spin_splitting_meV": 0, "valence_spin_splitting_coefficient_α_eV_Å": 0, "conduction_spin_splitting_meV": 0, "conduction_spin_splitting_coefficient_α_eV_Å": 0}, "structure": {"cell": {"a": 7.077, "b": 8.074, "c": 8.192, "alpha": 88.59, "beta": 71.57, "gamma": 72.58}, "sites": [["Ag", "2i", 0.0347, 0.3822, 0.2099], ["C", "2i", 0.1969, 0.8168, 0.4811], ["C", "2i", 0.2298, 0.9724, 0.0146], ["C", "2i", 0.2762, 0.6655, 0.0066], ["C", "2i", 0.3437, 0.805, 0.9361], ["C", "2i", 0.3556, 0.6498, 0.4893], ["C", "2i", 0.3613, 0.2597, 0.7294], ["C", "2i", 0.434, 0.3876, 0.6122], ["C", "2i", 0.4814, 0.2183, 0.2117], ["N", "2i", 0.1338, 0.1115, 0.0794], ["N", "2i", 0.2147, 0.5534, 0.0705], ["N", "2i", 0.2934, 0.5376, 0.6007], ["N", "2i", 0.335, 0.2348, 0.3336], ["H", "2i", 0.0402, 0.803, 0.5249], ["H", "2i", 0.1986, 0.92, 0.5646], ["H", "2i", 0.1909, 0.2992, 0.7783], ["H", "2i", 0.2287, 0.8607, 0.351], ["H", "2i", 0.4183, 0.2487, 0.8399], ["H", "2i", 0.4193, 0.1307, 0.661]], "relaxed_in": "r²SCAN+rVV10", "starting_structure": "a measured one from the Crystallography Open Database"}, "ground_state": {"method": "r²SCAN+rVV10", "program": "dft", "energy_above_hull_meV_per_atom": 315, "magnetic_order": "none"}, "notes_on_the_results": {"notes": ["Without the coupling, neither edge is a threefold level that lies clear of the other bands, so no split-off energy is given.", "The remaining notes are on the crystal's structure and ground state.", "Its volume ends 8% smaller and its cell's c ends 6% shorter than in the measured structure from which it began. The calculation leaves out thermal and zero-point expansion."]}, "run_times": {"this_property": ["r²SCAN single point, 2 runs (38 atoms): 8 s (24 k-points) and 16 s (96 k-points) on 16 vCPUs (AMD EPYC).", "r²SCAN single point with band energies, 3 runs (38 atoms, 24 k-points): from 9 s (bands at 24 k-points) to 15 s (bands at 104 k-points) on 16 vCPUs (AMD EPYC), summing to 37 s.", "r²SCAN+SOC single point with band energies (38 atoms, 24 k-points, with a search for the band edges over many further k-points): 21 s on 16 vCPUs (AMD EPYC).", "Together these used 22 vCPU-minutes."]}}